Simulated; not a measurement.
{"formula": "SrCu6Sn2", "space_group": "P4/mmm", "property": "plasma frequency and Fermi velocity", "method": {"name": "r²SCAN", "program": "The DFT code and BoltzTraP2 26.3.1", "known_error": "In our tests on 28 metals, its plasma frequencies missed the measured ones by 13% in the median and were mostly too high, most of all in the magnets Fe and FeSn, at 1.7 and 2.6 times the measured."}, "notes": ["BoltzTraP2 interpolated the bands from 324 irreducible k-points. The sums over the Fermi surface are at 300 K, without spin–orbit coupling. The plasma frequency is Drude's, unscreened. All electrons are taken to have one mean free path λ, which isn't calculated. Correlations that make electrons heavier are left out."], "structure": {"cell": {"a": 4.344, "c": 8.376}, "sites": [["Sr", "1a", 0, 0, 0], ["Cu", "1b", 0, 0, 0.5], ["Cu", "1d", 0.5, 0.5, 0.5], ["Cu", "4i", 0, 0.5, 0.3484], ["Sn", "2h", 0.5, 0.5, 0.1766]], "relaxed_in": "r²SCAN", "starting_structure": "a calculated one from the Alexandria database"}, "values": {"plasma_frequency_eV": 5.29, "rms_fermi_velocity_1e5_m_per_s": 7.93, "resistivity_times_mean_free_path_1e-16_ohm_m2": 14.5, "lowest_plasma_frequency_eV": 4.89, "highest_plasma_frequency_eV": 5.48, "resistivity_times_mean_free_path_along_best_axis_1e-16_ohm_m2": 13.3, "resistivity_times_mean_free_path_along_worst_axis_1e-16_ohm_m2": 17.8}, "ground_state": {"method": "r²SCAN", "program": "dft", "energy_above_hull_meV_per_atom": 98, "magnetic_order": "none"}, "notes_on_the_results": {"notes": ["The plasma frequency is 5.48 eV in the ab plane and 4.89 along c, with a root mean square of 5.29. On their own k-mesh, these sums have 0.30 states per eV and atom at the Fermi level.", "The resistivity times λ is 13.3 × 10⁻¹⁶ Ω m² in the ab plane and 17.8 along c, with a harmonic mean of 14.5."]}, "run_times": {"this_property": ["r²SCAN single point with band energies (9 atoms, 294 k-points, bands at 60 k-points): 27 s on 4 vCPUs (Intel Xeon).", "r²SCAN single point with band energies, 4 runs (9 atoms, 294 k-points): from 10 s (bands at 135 k-points) to 17 s (bands at 324 k-points) on 16 vCPUs (Intel Xeon), summing to 57 s.", "BoltzTraP2, band interpolation and Boltzmann transport, 3 runs (9 atoms, 7 bands): from 13 s (135 irreducible k-points) to 15 s (60 irreducible k-points) on 4 vCPUs (Intel Xeon), summing to 42 s.", "Together these used 20 vCPU-minutes."]}}